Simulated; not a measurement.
{"formula": "HfCuAgZn", "space_group": "F-43m", "property": "plasma frequency and Fermi velocity", "method": {"name": "r²SCAN", "program": "The DFT code and BoltzTraP2 26.3.1", "known_error": "In our tests on 28 metals, its plasma frequencies missed the measured ones by 13% in the median and were mostly too high, most of all in the magnets Fe and FeSn, at 1.7 and 2.6 times the measured."}, "notes": ["BoltzTraP2 interpolated the bands from 286 irreducible k-points. The sums over the Fermi surface are at 300 K, without spin–orbit coupling. The plasma frequency is Drude's, unscreened. All electrons are taken to have one mean free path λ, which isn't calculated. Correlations that make electrons heavier are left out."], "values": {"plasma_frequency_eV": 4.89, "rms_fermi_velocity_1e5_m_per_s": 6.61, "resistivity_times_mean_free_path_1e-16_ohm_m2": 14.0}, "structure": {"cell": {"a": 6.333}, "sites": [["Hf", "4a", 0, 0, 0], ["Cu", "4c", 0.25, 0.25, 0.25], ["Ag", "4d", 0.75, 0.75, 0.75], ["Zn", "4b", 0.5, 0.5, 0.5]], "relaxed_in": "r²SCAN", "starting_structure": "a calculated one from the Alexandria database"}, "ground_state": {"method": "r²SCAN", "program": "dft", "energy_above_hull_meV_per_atom": 123, "magnetic_order": "none"}, "notes_on_the_results": {"notes": ["On their own k-mesh, these sums have 0.33 states per eV and atom at the Fermi level."]}, "run_times": {"this_property": ["r²SCAN single point with band energies, 5 runs (4 atoms, 9×9×9 k-mesh): from 10 s (bands at 56 k-points) to 35 s (bands at 320 k-points) on 4 vCPUs (Intel Xeon), summing to 1.7 min.", "BoltzTraP2, band interpolation and Boltzmann transport, 3 runs (4 atoms, 4 bands): from 8 s (56 irreducible k-points) to 9 s (120 irreducible k-points) on 4 vCPUs (Intel Xeon), summing to 25 s.", "Together these used 8.3 vCPU-minutes."]}}